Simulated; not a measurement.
{"material": "amorphous SiO₂/largely crystalline HfO₂ with an oxide layer of 50% Ba and 50% Pa", "family": "dipole layers between amorphous silica and largely crystalline hafnia", "design": {"dopant": "Ba", "codopant": "Pa", "share": 50}, "added_cations_1e14_per_cm2": {"Ba": 3.63, "Pa": 3.63}, "method": "Learned potentials made this structure. NEP89 quenched the two films, and PET-MAD relaxed them, and then, with every mass set to 25 u, melted the middle of the stack at 5000 K, held it at 3200 K for 4.5 ps, cooled it to 1400 K in 9 ps and then to 100 K, and relaxed it. r²SCAN at 500 eV (PAW, Γ point, dipole correction) then relaxed it for up to 12 steps, towards 0.12 eV/Å. Atoms tagged 0 stayed where the potentials put them, and those tagged 2 moved as one body. The undoped stacks' and crystalline oxides' values were calculated beforehand in the DFT code, with the same PAW files. A threshold shift is the vacuum step of a blank, which is the same stack with a layer of HfO₂, less this stack's.", "check_against_measurements": "This method missed its check: for six elements, differences between mean shifts were 0.32 V off, where 0.25 was allowed and predicting no change gives 0.44. That supports a large change's direction, and not its size. The other quantities are unchecked. No measured shift was compared for Ba. No measured shift was compared for Pa.", "limits": "There is no silicon channel, gate metal or fixed charge, and the layer was put at the interface by hand. The potentials have no explicit long-range electrostatics. PET-MAD's energies favour large dipoles more than r²SCAN's do, so it probably exaggerates differences between layers. The slab's free faces can set its gap. The melt's height is fixed by an assumed volume for each oxide, which the added thickness mostly repeats.", "note": "This is one small glass. Its step scatters from glass to glass by 0.6 to 1.2 V, depending on the layer, so only the mean of many is a prediction. A state's shares are as the DFT code divides it among the atoms, and another division would give other shares.", "zero_of_the_shifts": "The blank only adds HfO₂ to HfO₂, which should shift nothing, yet its vacuum step lies 0.26 ± 0.05 V from that of the stack with no layer, for an unknown cause. So the zero of these shifts is unsure by about that much, and those from the blank were mostly more negative than the measured ones.", "threshold_shift_of_all_cells_V": {"mean": -0.665, "standard_error": 0.073, "cells": 128, "mean_from_the_stack_with_no_layer": -0.401}, "r2SCAN": {"vacuum_step_hafnia_less_silica_eV": -0.633, "slab_gap_eV": 3.264, "highest_filled_state_shares": {"O": 0.93, "Si": 0.0, "Hf": 0.03, "Ba": 0.0, "Pa": 0.04}, "lowest_empty_state_shares": {"O": 0.12, "Si": 0.0, "Hf": 0.03, "Ba": 0.0, "Pa": 0.85}, "threshold_shift_V": -1.208, "largest_force_left_eV_per_angstrom": 0.119, "dopants": {"Ba": {"effective_coordination_number": 5.44, "oxygen_bond_angstrom": 2.695, "share_of_its_oxygens_on_Si": 0.63, "share_of_its_oxygens_on_Hf": 0.37}, "Pa": {"effective_coordination_number": 5.01, "oxygen_bond_angstrom": 2.15, "share_of_its_oxygens_on_Si": 0.09, "share_of_its_oxygens_on_Hf": 0.86}}, "Si_O_Si_bridges": 43, "oxygens_on_one_Si": 11, "O_O_bonds": 0}, "structure_from_the_learned_potentials": {"cell_angstrom": [10.5, 10.5, 30.0], "elements": "O Si O Si O O Si Si O Si O Si O O O O Si O O O O Si Si O O O Si O O O O O Si O O O O Si O O O O Si O O Si Si Si O O O Si O O Si O O O O O O Si Si O O O O O Si Si Si Si O Hf O O Hf O O O Hf Hf O O O Hf O Hf O Hf O O Hf O O O O Hf O O O O O Hf Hf O O Hf Hf O O Hf Hf O Hf O O Hf O O O O O O O O Hf O Hf O Hf O O O O O O Hf O O O Hf Hf Hf O O Ba Ba O O O O O O Ba Pa Ba O O Pa O O Pa O O Pa", "tags": "0011100001111100010101111001100101010111011010111111001101100000000000111122222221121211112122221211111121212222222221211112222111221212111121111111111111111111111111", "positions_angstrom": [[10.264, 2.8, 5.577], [2.263, 7.018, 7.122], [4.278, 9.081, 13.175], [9.104, 7.119, 15.314], [4.204, 7.836, 10.775], [3.798, 2.827, 8.367], [10.419, 5.594, 7.617], [8.931, 3.667, 6.086], [3.517, 6.931, 6.119], [5.096, 8.617, 11.917], [7.158, 1.184, 9.951], [4.208, 2.755, 9.893], [7.247, 5.355, 12.414], [4.83, 4.893, 12.053], [2.628, 7.058, 8.702], [5.298, 7.05, 7.943], [6.586, 6.3, 8.535], [8.378, 8.253, 16.206], [7.691, 7.498, 8.6], [8.826, 6.904, 11.013], [1.378, 5.684, 6.939], [7.978, 2.007, 11.039], [2.574, 0.296, 17.522], [9.193, 2.691, 10.161], [0.511, 0.244, 11.138], [4.754, 1.205, 6.425], [3.985, 2.627, 6.762], [5.895, 9.766, 11.076], [0.565, 1.956, 13.076], [5.816, 10.239, 8.396], [1.142, 0.468, 6.208], [6.516, 7.849, 12.38], [9.658, 3.0, 8.648], [7.085, 3.153, 11.771], [2.437, 2.69, 6.214], [3.065, 3.351, 10.866], [10.167, 6.987, 8.394], [7.79, 6.873, 12.316], [4.477, 1.195, 10.226], [1.637, 0.421, 16.26], [7.506, 3.908, 5.3], [1.561, 8.372, 10.697], [5.8, 0.322, 9.896], [3.308, 9.922, 7.518], [5.543, 3.614, 9.977], [5.055, 7.336, 6.355], [0.572, 9.541, 10.093], [9.044, 7.562, 9.485], [6.536, 5.79, 10.075], [7.564, 0.185, 21.139], [9.539, 9.032, 9.876], [3.219, 4.67, 11.851], [1.452, 8.335, 6.614], [1.031, 9.946, 8.614], [2.751, 7.321, 10.289], [10.126, 9.927, 13.568], [5.306, 8.948, 6.132], [2.487, 5.912, 11.044], [2.345, 4.437, 13.143], [5.923, 6.235, 5.49], [10.247, 4.506, 8.8], [1.723, 9.815, 7.192], [6.281, 4.722, 6.061], [6.855, 5.044, 7.55], [4.933, 3.802, 6.133], [8.547, 2.899, 7.469], [9.44, 5.187, 6.396], [0.447, 2.175, 8.062], [0.943, 2.064, 6.493], [4.836, 10.209, 7.09], [10.277, 0.658, 12.572], [6.203, 4.57, 11.17], [5.982, 2.274, 19.188], [7.605, 9.238, 17.956], [0.641, 6.368, 24.637], [0.636, 8.81, 24.698], [9.391, 2.422, 24.276], [2.387, 6.417, 22.678], [4.136, 6.367, 24.635], [2.388, 1.17, 22.694], [2.387, 7.663, 24.267], [7.311, 5.582, 17.547], [5.772, 6.06, 16.436], [9.387, 9.142, 22.885], [3.617, 7.709, 20.013], [5.89, 2.422, 24.276], [0.987, 7.819, 20.535], [9.398, 0.608, 20.466], [4.076, 0.672, 17.049], [2.341, 6.041, 20.097], [5.884, 6.421, 22.677], [8.969, 6.156, 18.919], [0.64, 5.004, 23.16], [2.388, 3.888, 22.879], [7.639, 8.81, 24.7], [0.638, 3.566, 24.694], [7.802, 5.105, 21.114], [9.388, 7.666, 24.268], [6.341, 4.863, 19.162], [8.601, 2.059, 19.391], [0.818, 10.449, 21.056], [6.022, 10.097, 18.94], [9.153, 9.46, 19.252], [6.29, 6.405, 20.57], [4.138, 10.256, 23.176], [4.218, 2.37, 20.832], [9.391, 6.418, 22.681], [5.694, 0.805, 20.532], [7.639, 10.258, 23.178], [5.89, 3.892, 22.881], [7.639, 1.124, 24.653], [2.389, 2.42, 24.276], [0.638, 10.256, 23.177], [9.392, 3.888, 22.877], [7.642, 5.004, 23.158], [0.642, 1.123, 24.653], [4.136, 8.808, 24.696], [9.516, 7.151, 20.61], [4.139, 1.122, 24.652], [0.213, 7.051, 15.461], [4.352, 5.307, 20.977], [8.653, 3.524, 14.185], [0.36, 5.326, 20.922], [5.889, 9.146, 22.889], [7.642, 3.567, 24.691], [5.889, 1.174, 22.694], [5.887, 7.664, 24.267], [3.335, 7.081, 16.098], [3.853, 5.079, 16.369], [3.873, 5.721, 18.397], [4.138, 5.004, 23.159], [2.387, 9.142, 22.885], [3.962, 10.277, 21.033], [9.389, 1.169, 22.695], [6.176, 1.803, 14.922], [7.636, 6.369, 24.631], [4.331, 3.348, 17.422], [2.223, 2.05, 20.705], [2.428, 3.892, 19.824], [0.227, 2.446, 20.754], [4.138, 3.565, 24.692], [4.54, 3.857, 19.417], [2.354, 9.276, 20.159], [0.453, 5.473, 16.906], [2.242, 0.941, 19.024], [10.149, 3.933, 17.909], [2.535, 2.306, 14.664], [1.928, 8.825, 14.483], [8.68, 1.105, 12.177], [7.688, 7.756, 20.99], [5.783, 8.972, 16.526], [7.686, 0.42, 16.901], [8.76, 5.671, 16.026], [4.812, 4.154, 14.8], [10.414, 4.286, 12.364], [6.826, 3.876, 14.489], [7.427, 10.007, 14.292], [8.633, 7.136, 13.716], [6.534, 7.384, 18.628], [4.539, 7.892, 17.624], [2.619, 9.232, 18.111], [1.319, 6.28, 18.4], [5.999, 1.701, 17.11], [7.105, 3.657, 16.764], [1.932, 4.509, 16.069], [9.458, 3.914, 19.831]]}, "structure_after_r2SCAN": {"cell_angstrom": [10.5, 10.5, 30.0], "elements": "O Si O Si O O Si Si O Si O Si O O O O Si O O O O Si Si O O O Si O O O O O Si O O O O Si O O O O Si O O Si Si Si O O O Si O O Si O O O O O O Si Si O O O O O Si Si Si Si O Hf O O Hf O O O Hf Hf O O O Hf O Hf O Hf O O Hf O O O O Hf O O O O O Hf Hf O O Hf Hf O O Hf Hf O Hf O O Hf O O O O O O O O Hf O Hf O Hf O O O O O O Hf O O O Hf Hf Hf O O Ba Ba O O O O O O Ba Pa Ba O O Pa O O Pa O O Pa", "tags": "0011100001111100010101111001100101010111011010111111001101100000000000111122222221121211112122221211111121212222222221211112222111221212111121111111111111111111111111", "positions_angstrom": [[10.264, 2.8, 5.577], [2.263, 7.018, 7.122], [4.333, 9.032, 13.099], [9.357, 6.881, 15.107], [4.25, 7.812, 10.717], [3.798, 2.827, 8.367], [10.419, 5.594, 7.617], [8.931, 3.667, 6.086], [3.517, 6.931, 6.119], [5.172, 8.544, 11.868], [7.244, 1.114, 9.952], [4.278, 2.736, 9.874], [7.374, 5.243, 12.306], [4.918, 4.956, 11.959], [2.628, 7.058, 8.702], [5.298, 7.05, 7.943], [6.586, 6.3, 8.535], [8.757, 8.005, 16.082], [7.691, 7.498, 8.6], [8.891, 6.842, 10.931], [1.378, 5.684, 6.939], [8.035, 1.954, 11.052], [2.92, 0.147, 17.222], [9.196, 2.709, 10.162], [0.594, 0.28, 11.05], [4.754, 1.205, 6.425], [3.985, 2.627, 6.762], [5.978, 9.698, 11.047], [0.733, 1.95, 12.971], [5.816, 10.239, 8.396], [1.142, 0.468, 6.208], [6.57, 7.729, 12.321], [9.658, 3.0, 8.648], [7.048, 3.034, 11.775], [2.437, 2.69, 6.214], [3.164, 3.351, 10.869], [10.167, 6.987, 8.394], [7.861, 6.777, 12.216], [4.559, 1.188, 10.254], [1.907, 0.299, 16.02], [7.506, 3.908, 5.3], [1.582, 8.353, 10.698], [5.864, 0.291, 9.902], [3.308, 9.922, 7.518], [5.626, 3.582, 9.911], [5.055, 7.336, 6.355], [0.595, 9.52, 10.086], [9.056, 7.571, 9.458], [6.582, 5.77, 10.053], [7.91, -0.003, 20.84], [9.551, 9.03, 9.89], [3.326, 4.689, 11.832], [1.452, 8.335, 6.614], [1.031, 9.946, 8.614], [2.777, 7.314, 10.283], [10.33, 9.891, 13.462], [5.306, 8.948, 6.132], [2.524, 5.905, 11.045], [2.506, 4.432, 13.146], [5.923, 6.235, 5.49], [10.247, 4.506, 8.8], [1.723, 9.815, 7.192], [6.281, 4.722, 6.061], [6.855, 5.044, 7.55], [4.933, 3.802, 6.133], [8.547, 2.899, 7.469], [9.44, 5.187, 6.396], [0.447, 2.175, 8.062], [0.943, 2.064, 6.493], [4.836, 10.209, 7.09], [10.421, 0.662, 12.511], [6.268, 4.523, 11.12], [6.314, 2.096, 18.941], [7.931, 8.997, 17.769], [0.985, 6.195, 24.335], [0.98, 8.636, 24.397], [9.734, 2.248, 23.974], [2.731, 6.244, 22.376], [4.48, 6.194, 24.333], [2.732, 0.996, 22.392], [2.731, 7.49, 23.965], [7.594, 5.374, 17.3], [6.074, 5.806, 16.134], [9.731, 8.969, 22.583], [3.969, 7.533, 19.635], [6.234, 2.248, 23.974], [1.365, 7.639, 20.196], [9.751, 0.436, 20.202], [4.394, 0.531, 16.687], [2.664, 5.861, 19.768], [6.228, 6.248, 22.376], [9.271, 5.992, 18.663], [0.984, 4.831, 22.858], [2.732, 3.714, 22.577], [7.983, 8.637, 24.398], [0.982, 3.393, 24.393], [8.133, 4.916, 20.82], [9.732, 7.492, 23.967], [6.659, 4.66, 18.914], [8.937, 1.905, 19.19], [1.185, 10.279, 20.75], [6.351, 9.97, 18.647], [9.525, 9.166, 19.09], [6.598, 6.22, 20.287], [4.482, 10.083, 22.874], [4.539, 2.187, 20.571], [9.735, 6.244, 22.38], [6.03, 0.632, 20.267], [7.983, 10.084, 22.877], [6.234, 3.719, 22.579], [7.983, 0.951, 24.351], [2.732, 2.246, 23.975], [0.982, 10.083, 22.875], [9.736, 3.714, 22.575], [7.985, 4.831, 22.856], [0.985, 0.949, 24.351], [4.48, 8.635, 24.395], [9.838, 7.065, 20.284], [4.483, 0.949, 24.35], [0.467, 6.731, 15.131], [4.67, 5.144, 20.68], [8.918, 3.4, 13.922], [0.703, 5.17, 20.628], [6.233, 8.973, 22.587], [7.986, 3.393, 24.389], [6.233, 1.0, 22.392], [6.231, 7.491, 23.965], [3.634, 6.808, 15.79], [4.126, 4.794, 16.075], [4.195, 5.518, 18.08], [4.482, 4.83, 22.858], [2.731, 8.969, 22.584], [4.311, 10.082, 20.734], [9.733, 0.995, 22.394], [6.571, 1.591, 14.781], [7.98, 6.196, 24.329], [4.689, 3.129, 17.179], [2.553, 1.866, 20.423], [2.752, 3.705, 19.534], [0.565, 2.276, 20.492], [4.481, 3.392, 24.391], [4.864, 3.658, 19.14], [2.711, 9.099, 19.827], [0.746, 5.184, 16.621], [2.601, 0.755, 18.736], [10.326, 3.763, 17.651], [2.899, 2.032, 14.305], [2.073, 8.674, 14.396], [8.801, 1.059, 12.148], [7.982, 7.578, 20.697], [6.134, 8.741, 16.301], [8.074, 0.16, 16.716], [8.985, 5.427, 15.744], [5.046, 3.844, 14.527], [10.619, 4.286, 12.245], [7.1, 3.693, 14.309], [7.728, 9.803, 14.168], [8.772, 7.037, 13.564], [6.817, 7.169, 18.341], [4.828, 7.627, 17.295], [2.991, 9.064, 17.755], [1.63, 6.049, 18.062], [6.365, 1.451, 16.909], [7.385, 3.433, 16.542], [2.222, 4.159, 15.89], [9.795, 3.761, 19.627]]}, "run_times": ["melt and quench of 2 cells with the learned potential PET-MAD, 64 runs (166 atoms): 2,533 to 7,048 s each on 4 vCPUs (AMD EPYC, Intel Xeon).", "r²SCAN relaxation, 128 runs (166 atoms): 292 to 1,799 s each on 16 vCPUs (AMD EPYC, Intel Xeon).", "HSE06 single point, 4 runs (166 atoms): 450 to 884 s each on 16 vCPUs (AMD EPYC, Intel Xeon)."]}